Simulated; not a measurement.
{"formula": "CaRu2GeN", "space_group": "Cmcm", "property": "Mössbauer parameters", "of": {"nucleus": "99Ru"}, "method": {"name": "r²SCAN", "program": "dft", "known_error": "In our tests its isomer shifts missed 11 measured ones by 0.06 mm/s on average, of a range of 1.9."}, "notes": ["The parameters are for atoms at rest. Velocities are for the γ ray of 89.4 keV. The coupling is eQVzz, for the excited level's tabulated quadrupole moment Q of +231 mb (Stone, IAEA, INDC(NDS)-0833, 2021).", "The isomer shift is against Ru metal, from the density at the nucleus by a straight line that is fitted to the measured shifts of 11 sites. Four of those are complex ions, which we calculated in salts of our own choice. We haven't compared this nucleus's calculated couplings with measured ones.", "Where the asymmetry is near 1, the signs and Vzz's axis say little."], "structure": {"cell": {"a": 3.788, "b": 11.19, "c": 7.279}, "sites": [["Ca", "4c", 0, 0.4571, 0.25], ["Ru", "8f", 0, 0.1604, 0.0516], ["Ge", "4c", 0, 0.7323, 0.25], ["N", "4a", 0, 0, 0]], "relaxed_in": "r²SCAN", "starting_structure": "a calculated one, made by putting other elements into a structure from the Materials Project or the Crystallography Open Database and relaxing it with the learned potential PET-OMat"}, "values": {"sites": {"Ru": {"isomer_shift_mm_per_s": -0.29, "quadrupole_coupling_mm_per_s": 0.67, "Vzz_1e21_V_per_m2": 8.67, "asymmetry": 0.91, "Vzz_axis": "towards a neighbouring N"}}}, "ground_state": {"method": "r²SCAN", "program": "dft", "energy_above_hull_meV_per_atom": 0, "magnetic_order": "none"}, "notes_on_the_results": {"notes": ["By Löwdin's projections, Ru's d orbitals hold 7.25 electrons, and dxy + dx²−y² − (dxz + dyz)/2 − dz² is +0.61, with z along the axis of Vzz. These counts move charge from anions to cations, so they compare only between sites with like neighbours, and to about 0.03 electron. A positive imbalance makes Vzz more positive, but uneven p orbitals, which aren't counted, often outweigh it."]}, "run_times": {"this_property": ["r²SCAN single point with electric field gradients, 2 runs (10 atoms): 12 s (1,152 k-points) and 23 s (2,592 k-points) on 16 vCPUs (AMD EPYC).", "r²SCAN single point (10 atoms, 600 k-points): 36 s on 4 vCPUs (AMD EPYC).", "Together these used 12 vCPU-minutes."]}}